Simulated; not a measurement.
{"series": "Ions by the loss of Ph from SiMeₙPh, in the gas", "what_changes": "the number of Me ligands, n", "about": "These values are gathered from the members' own records, and the series may have further members that aren't given here. A pair of members is compared in the methods that have both. The methods disagree on it if two put it in opposite orders, each by more than any stated margin, and it's otherwise too close to tell if one is within that margin. Signs are counted likewise. A percentage is null where the mean size is within the margin. Agreement between methods doesn't show that they're right.", "quantities": [{"quantity": "the threshold at 0 K of dissociative attachment, with the electron on what is lost, in eV", "methods_and_checks": ["A threshold is the least energy that an electron has to bring for the parts at rest, with no barrier or resonance calculated, and a negative one means that the step gives out energy. Single points in PySCF, in a triple-zeta basis with diffuse functions (quadruple zeta for CCSD(T)), on ωB97X-D3(BJ) structures, with a shared spin–orbit shift and, unless the value is vertical, zero-point energy. A member may never have been made. Each ion has the lowest form that any start reached. Other isomers weren't searched for, and may lie lower. Thresholds of attachment aren't checked against measurements."], "members": [{"member": "e⁻ + SiPh → Si + Ph⁻", "ωB97M-V": 2.46, "PBE0-D3(BJ)": 2.61, "r²SCAN-D4": 2.53, "B2GP-PLYP-D3(BJ)": 2.54, "CCSD(T)": 2.42}, {"member": "e⁻ + SiMe2Ph → SiMe2 + Ph⁻", "ωB97M-V": 1.95, "PBE0-D3(BJ)": 2.4, "r²SCAN-D4": 2.44, "B2GP-PLYP-D3(BJ)": 2.22, "CCSD(T)": 2.08}], "agreement": {"margin": 0.05, "all methods": {"on_each_member's_sign": {"agree": 2, "disagree": 0}, "on_each_pair's_order": {"agree": 1, "disagree": 0}}, "PBE0-D3(BJ) against ωB97M-V": {"on_each_member's_sign": {"agree": 2, "disagree": 0}, "on_each_pair's_order": {"agree": 1, "disagree": 0}, "mean_difference": 0.3, "mean_absolute_difference_as_percent_of_the_mean_size": 13.6, "mean_absolute_difference_in_changes_between_members_as_percent_of_their_mean_size": 58.8}, "r²SCAN-D4 against ωB97M-V": {"on_each_member's_sign": {"agree": 2, "disagree": 0}, "on_each_pair's_order": {"agree": 1, "disagree": 0}, "mean_difference": 0.28, "mean_absolute_difference_as_percent_of_the_mean_size": 12.7, "mean_absolute_difference_in_changes_between_members_as_percent_of_their_mean_size": 82.4}, "B2GP-PLYP-D3(BJ) against ωB97M-V": {"on_each_member's_sign": {"agree": 2, "disagree": 0}, "on_each_pair's_order": {"agree": 1, "disagree": 0}, "mean_difference": 0.175, "mean_absolute_difference_as_percent_of_the_mean_size": 7.9, "mean_absolute_difference_in_changes_between_members_as_percent_of_their_mean_size": 37.3}, "CCSD(T) against ωB97M-V": {"on_each_member's_sign": {"agree": 2, "disagree": 0}, "on_each_pair's_order": {"agree": 1, "disagree": 0}, "mean_difference": 0.045, "mean_absolute_difference_as_percent_of_the_mean_size": 3.9, "mean_absolute_difference_in_changes_between_members_as_percent_of_their_mean_size": 33.3}}}, {"quantity": "the threshold at 0 K of dissociative ionisation, in eV", "methods_and_checks": ["A threshold is the least energy that an electron has to bring for the parts at rest, with no barrier or resonance calculated, and a negative one means that the step gives out energy. Single points in PySCF, in a triple-zeta basis with diffuse functions (quadruple zeta for CCSD(T)), on ωB97X-D3(BJ) structures, with a shared spin–orbit shift and, unless the value is vertical, zero-point energy. A member may never have been made. Each ion has the lowest form that any start reached. Other isomers weren't searched for, and may lie lower. The check that follows covers only the members that are marked as within it. On 16 measured thresholds of dissociative ionisation (of halomethanes, three hydrides and three carbonyls), ωB97M-V is off by a mean of 0.25 eV (2.1%), which passes the limit of 3% that was set beforehand, as do its trends."], "members": [{"member": "e⁻ + SiPh → Si⁺ + Ph + 2 e⁻", "ωB97M-V": 11.48, "PBE0-D3(BJ)": 11.72, "r²SCAN-D4": 11.67, "B2GP-PLYP-D3(BJ)": 11.6, "CCSD(T)": 11.65}, {"member": "e⁻ + SiMe2Ph → SiMe2⁺ + Ph + 2 e⁻", "ωB97M-V": 10.82, "PBE0-D3(BJ)": 10.88, "r²SCAN-D4": 10.77, "B2GP-PLYP-D3(BJ)": 10.91, "CCSD(T)": 11.04}], "agreement": {"margin": 0.05, "all methods": {"on_each_member's_sign": {"agree": 2, "disagree": 0}, "on_each_pair's_order": {"agree": 1, "disagree": 0}}, "PBE0-D3(BJ) against ωB97M-V": {"on_each_member's_sign": {"agree": 2, "disagree": 0}, "on_each_pair's_order": {"agree": 1, "disagree": 0}, "mean_difference": 0.15, "mean_absolute_difference_as_percent_of_the_mean_size": 1.3, "mean_absolute_difference_in_changes_between_members_as_percent_of_their_mean_size": 27.3}, "r²SCAN-D4 against ωB97M-V": {"on_each_member's_sign": {"agree": 2, "disagree": 0}, "on_each_pair's_order": {"agree": 1, "disagree": 0}, "mean_difference": 0.07, "mean_absolute_difference_as_percent_of_the_mean_size": 1.1, "mean_absolute_difference_in_changes_between_members_as_percent_of_their_mean_size": 36.4}, "B2GP-PLYP-D3(BJ) against ωB97M-V": {"on_each_member's_sign": {"agree": 2, "disagree": 0}, "on_each_pair's_order": {"agree": 1, "disagree": 0}, "mean_difference": 0.105, "mean_absolute_difference_as_percent_of_the_mean_size": 0.9, "mean_absolute_difference_in_changes_between_members_as_percent_of_their_mean_size": 4.5}, "CCSD(T) against ωB97M-V": {"on_each_member's_sign": {"agree": 2, "disagree": 0}, "on_each_pair's_order": {"agree": 1, "disagree": 0}, "mean_difference": 0.195, "mean_absolute_difference_as_percent_of_the_mean_size": 1.7, "mean_absolute_difference_in_changes_between_members_as_percent_of_their_mean_size": 7.6}}}, {"quantity": "the threshold at 0 K of dissociative attachment, with the electron on what remains, in eV", "methods_and_checks": ["A threshold is the least energy that an electron has to bring for the parts at rest, with no barrier or resonance calculated, and a negative one means that the step gives out energy. Single points in PySCF, in a triple-zeta basis with diffuse functions (quadruple zeta for CCSD(T)), on ωB97X-D3(BJ) structures, with a shared spin–orbit shift and, unless the value is vertical, zero-point energy. A member may never have been made. Each ion has the lowest form that any start reached. Other isomers weren't searched for, and may lie lower. Thresholds of attachment aren't checked against measurements."], "members": [{"member": "e⁻ + SiPh → Si⁻ + Ph", "ωB97M-V": 2.3, "PBE0-D3(BJ)": 2.09, "r²SCAN-D4": 1.86, "B2GP-PLYP-D3(BJ)": 2.35, "CCSD(T)": 2.13}, {"member": "e⁻ + SiMe2Ph → SiMe2⁻ + Ph", "ωB97M-V": 2.76, "PBE0-D3(BJ)": 2.77, "r²SCAN-D4": 2.63, "B2GP-PLYP-D3(BJ)": 2.87, "CCSD(T)": 2.75}], "agreement": {"margin": 0.05, "all methods": {"on_each_member's_sign": {"agree": 2, "disagree": 0}, "on_each_pair's_order": {"agree": 1, "disagree": 0}}, "PBE0-D3(BJ) against ωB97M-V": {"on_each_member's_sign": {"agree": 2, "disagree": 0}, "on_each_pair's_order": {"agree": 1, "disagree": 0}, "mean_difference": -0.1, "mean_absolute_difference_as_percent_of_the_mean_size": 4.3, "mean_absolute_difference_in_changes_between_members_as_percent_of_their_mean_size": 47.8}, "r²SCAN-D4 against ωB97M-V": {"on_each_member's_sign": {"agree": 2, "disagree": 0}, "on_each_pair's_order": {"agree": 1, "disagree": 0}, "mean_difference": -0.285, "mean_absolute_difference_as_percent_of_the_mean_size": 11.3, "mean_absolute_difference_in_changes_between_members_as_percent_of_their_mean_size": 67.4}, "B2GP-PLYP-D3(BJ) against ωB97M-V": {"on_each_member's_sign": {"agree": 2, "disagree": 0}, "on_each_pair's_order": {"agree": 1, "disagree": 0}, "mean_difference": 0.08, "mean_absolute_difference_as_percent_of_the_mean_size": 3.2, "mean_absolute_difference_in_changes_between_members_as_percent_of_their_mean_size": 13.0}, "CCSD(T) against ωB97M-V": {"on_each_member's_sign": {"agree": 2, "disagree": 0}, "on_each_pair's_order": {"agree": 1, "disagree": 0}, "mean_difference": -0.09, "mean_absolute_difference_as_percent_of_the_mean_size": 3.6, "mean_absolute_difference_in_changes_between_members_as_percent_of_their_mean_size": 34.8}}}]}